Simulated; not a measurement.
{"formula": "MgW4Ir5", "space_group": "P4/mmm", "property": "relaxed structure and formation energy", "method": {"name": "r²SCAN", "program": "our DFT code", "known_error": "On alloys and other crystals with few anions or none in our tests, it missed measured formation enthalpies by 0.05 eV per atom and volumes by 1.5% on average. Its competing phases and elements may have used any of our builds. Put on one zero, their energies agreed within 0.13 meV per atom in nine of ten, but about one magnetic run in fifty ended in another state."}, "notes": ["A learned potential took the relaxation's first steps, and DFT finished it. No distortion of lower symmetry was looked for, except any that an order of spins or orbitals brings, so the crystal may be unstable against one.", "The values with spin–orbit coupling rest on a further run, with no atom moved. All the others leave it out. In our tests on six compounds, our DFT code and VASP differed by 0.01 eV per atom on average in the coupling's effect on the formation energy.", "The hull is built from a list of measured and predicted phases of these elements, in the same method. Most of those were relaxed by a learned potential and then loosely by DFT, which in a few left the potential's cell as it was.", "In our tests the cohesive energies of 22 transition metals missed by 0.4 eV per atom on average, and a compound carries its elements' errors in proportion.", "The states at the Fermi level are averaged over about 0.1 eV.", "A label such as W1 counts that element's sites, in the structure's order.", "The formation energy is relative to hcp Mg, bcc W and fcc Ir.", "Our list of phases has no other structure of this formula, so none was compared."], "structure": {"cell": {"a": 2.793, "c": 19.103}, "sites": [["Mg", "1a", 0, 0, 0], ["W", "2g", 0, 0, 0.1953], ["W", "2g", 0, 0, 0.3985], ["Ir", "1d", 0.5, 0.5, 0.5], ["Ir", "2h", 0.5, 0.5, 0.1011], ["Ir", "2h", 0.5, 0.5, 0.2982]], "relaxed_in": "r²SCAN", "before_relaxation": {"source": "a calculated one from the Alexandria database", "space_group": "P4/mmm", "cell": {"a": 2.81, "c": 19.328}, "sites": [["Mg", "1a", 0, 0, 0], ["W", "2g", 0, 0, 0.196], ["W", "2g", 0, 0, 0.3988], ["Ir", "1d", 0.5, 0.5, 0.5], ["Ir", "2h", 0.5, 0.5, 0.102], ["Ir", "2h", 0.5, 0.5, 0.2986]]}}, "values": {"formation_energy_eV_per_atom": -0.316, "energy_above_hull_meV_per_atom": 17, "cohesive_energy_eV_per_atom": 7.24, "band_gap_eV": 0.0, "states_at_fermi_level_per_eV_per_atom": 0.45, "unenhanced_sommerfeld_coefficient_mJ_per_K2_per_mol_of_atoms": 1.05, "density_g_per_cm3": 19.17, "volume_Å3_per_atom": 14.91, "magnetic_order": "none", "formation_energy_with_spin_orbit_eV_per_atom": -0.304, "band_gap_with_spin_orbit_eV": 0.0, "states_at_fermi_level_with_spin_orbit_per_eV_per_atom": 0.46, "dimensions_of_bonding": 3, "is_polar": false, "nearest_neighbours_Å": {"W–Ir": 2.67, "Mg–Ir": 2.76}, "neighbours": {"Mg": "8 Ir at 2.76 Å and 4 Mg at 2.79 Å [cuboctahedron]", "W1": "8 Ir (4 at 2.67 and 4 at 2.79 Å) and 4 W at 2.79 Å [cuboctahedron]", "W2": "8 Ir (4 at 2.75 and 4 at 2.77 Å) and 4 W at 2.79 Å [cuboctahedron]", "Ir1": "8 W at 2.77 Å and 4 Ir at 2.79 Å [cuboctahedron]", "Ir2": "4 W at 2.67 Å, 4 Mg at 2.76 Å and 4 Ir at 2.79 Å [cuboctahedron]", "Ir3": "8 W (4 at 2.75 and 4 at 2.79 Å) and 4 Ir at 2.79 Å [cuboctahedron]"}, "shortest_distances_of_other_pairs_Å": {"Mg–W": 3.73}, "lowest_mixture_of_other_formulas": [{"formula": "WIr", "space_group": "Pmma", "share_of_atoms": 0.733, "formation_energy_eV_per_atom": -0.301, "structure_is_from": "the Materials Project"}, {"formula": "Mg3WIr4", "space_group": "P4/mmm", "share_of_atoms": 0.267, "formation_energy_eV_per_atom": -0.421, "structure_is_by_analogy": true}], "energy_above_that_mixture_meV_per_atom": 17}, "notes_on_the_results": {"notes": ["No lower state came from starting with parallel or opposed spins."]}, "run_times": {"relaxation_and_ground_state": ["The learned potential PET-MAD, first guess at the structure, which DFT may not use (10 atoms): 14 s on 4 vCPUs (AMD EPYC).", "Our DFT code, r²SCAN single point, 9 runs (10 atoms): from 9 s (256 k-points, light settings) to 21 s (242 k-points, spin-polarised, light settings) on 4 vCPUs, summing to 2.2 min.", "Our DFT code, r²SCAN single point, 4 runs (20 atoms, spin-polarised, light settings): from 9 s (121 k-points) to 19 s (128 k-points) on 16 vCPUs (AMD EPYC), summing to 53 s.", "Our DFT code, r²SCAN relaxation (10 atoms, 242 k-points, 6 steps): 20 s on 4 vCPUs (Intel Xeon).", "Our DFT code, r²SCAN relaxation (10 atoms, 676 k-points, 4 steps): 12 s on 16 vCPUs (AMD EPYC).", "Our DFT code, r²SCAN single point with band energies (10 atoms, 288 k-points, bands at 167 k-points): 12 s on 16 vCPUs (AMD EPYC).", "Our DFT code, r²SCAN single point with density of states (10 atoms, 162 k-points, 1,296-point k-mesh for the density of states): 20 s on 4 vCPUs (AMD EPYC).", "Our DFT code, r²SCAN+SOC single point with density of states (10 atoms, 162 k-points, 1,296-point k-mesh for the density of states): 22 s on 16 vCPUs (AMD EPYC).", "Together these used 39 vCPU-minutes."]}}